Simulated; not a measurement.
{"formula": "C22H24O2", "space_group": "P-1", "property": "relaxed structure and formation energy", "method": {"name": "r²SCAN+rVV10", "program": "dft", "known_error": "On molecular and organic crystals with hydrogen in our tests, none with a Hubbard U, it put 14 formation energies 0.1 eV per atom below their measured enthalpies, and made volumes 5% too small, on average. Its competing phases and elements may have used any of our builds. Put on one zero, their energies agreed within 0.13 meV per atom in nine of ten, but about one magnetic run in fifty ended in another state."}, "notes": ["The hull is built from a list of measured and predicted phases of these elements, in the same method. Most of those were relaxed by a learned potential and then loosely by DFT, which in a few left the potential's cell as it was.", "The formation energy leaves out zero-point energy, which matters with so much hydrogen.", "The cohesive energy is relative to free atoms, and not to free molecules.", "An organic compound can lie far above the hull and still keep, since its bonds change only over high barriers.", "The groups are judged by their atoms' distances, and leave out bonds to metals.", "A label such as C1 counts that element's sites, in the structure's order.", "The formation energy is relative to graphite, H₂ molecules and O₂ molecules.", "Our list of phases has no other structure of this formula, so none was compared.", "In a crystal of molecules, the gap in r²SCAN+rVV10 was typically 35 to 45% narrower than by G₀W₀ in our tests."], "structure": {"cell": {"a": 5.897, "b": 7.956, "c": 9.963, "alpha": 107.98, "beta": 104.49, "gamma": 102.08}, "sites": [["C", "2i", 0.0456, 0.49, 0.293], ["C", "2i", 0.0758, 0.7708, 0.9554], ["C", "2i", 0.162, 0.9682, 0.7663], ["C", "2i", 0.165, 0.6798, 0.8279], ["C", "2i", 0.22, 0.0819, 0.6909], ["C", "2i", 0.2419, 0.8118, 0.753], ["C", "2i", 0.3606, 0.043, 0.5988], ["C", "2i", 0.3788, 0.6148, 0.8926], ["C", "2i", 0.3826, 0.7735, 0.6604], ["C", "2i", 0.4142, 0.1638, 0.5165], ["C", "2i", 0.4424, 0.8867, 0.584], ["H", "2i", 0.0192, 0.4356, 0.6199], ["H", "2i", 0.0319, 0.674, 0.0096], ["H", "2i", 0.0914, 0.1948, 0.0852], ["H", "2i", 0.0498, 1.0013, 0.8354], ["H", "2i", 0.1139, 0.5853, 0.2423], ["H", "2i", 0.199, 0.4492, 0.3459], ["H", "2i", 0.1553, 0.2015, 0.7009], ["H", "2i", 0.2183, 0.8971, 0.0405], ["H", "2i", 0.3165, 0.5221, 0.9463], ["H", "2i", 0.4429, 0.5378, 0.8064], ["H", "2i", 0.4423, 0.6508, 0.6414], ["H", "2i", 0.4664, 0.2679, 0.022], ["O", "2i", 0.3429, 0.3003, 0.531]], "relaxed_in": "r²SCAN+rVV10", "before_relaxation": {"source": "a measured one from the Crystallography Open Database", "space_group": "P-1", "cell": {"a": 6.111, "b": 8.1, "c": 9.988, "alpha": 107.22, "beta": 104.06, "gamma": 102.18}, "sites": [["C", "2i", 0.0355, 0.4842, 0.2886], ["C", "2i", 0.0807, 0.7706, 0.9543], ["C", "2i", 0.1646, 0.9637, 0.7619], ["C", "2i", 0.1663, 0.6813, 0.8277], ["C", "2i", 0.2234, 0.0763, 0.6873], ["C", "2i", 0.2397, 0.811, 0.7504], ["C", "2i", 0.3611, 0.0399, 0.5971], ["C", "2i", 0.3728, 0.6188, 0.892], ["C", "2i", 0.3766, 0.7753, 0.6589], ["C", "2i", 0.4196, 0.1615, 0.5163], ["C", "2i", 0.4381, 0.8864, 0.5825], ["H", "2i", 0.0211, 0.4548, 0.6324], ["H", "2i", 0.043, 0.6862, 0.0043], ["H", "2i", 0.0613, 0.1982, 0.0856], ["H", "2i", 0.0699, 0.9915, 0.823], ["H", "2i", 0.0885, 0.5685, 0.2417], ["H", "2i", 0.168, 0.4445, 0.3308], ["H", "2i", 0.1689, 0.1795, 0.6979], ["H", "2i", 0.2056, 0.8811, 0.0256], ["H", "2i", 0.3226, 0.5389, 0.943], ["H", "2i", 0.423, 0.5528, 0.8116], ["H", "2i", 0.4299, 0.6716, 0.6482], ["H", "2i", 0.4947, 0.2752, 0.0374], ["O", "2i", 0.3542, 0.2962, 0.5314]]}}, "values": {"formation_energy_eV_per_atom": -0.146, "energy_above_hull_meV_per_atom": 121, "cohesive_energy_eV_per_atom": 4.97, "band_gap_eV": 2.37, "gap_is_direct": false, "least_direct_gap_eV": 2.42, "density_g_per_cm3": 1.3, "volume_Å3_per_atom": 8.52, "magnetic_order": "none", "covalent_groups_of_non_metals_per_formula_unit": {"C22H24O2": 1}, "dimensions_of_bonding": 0, "is_polar": false, "nearest_neighbours_Å": {"C–H": 1.08, "C–O": 1.23, "C–C": 1.38}, "neighbours": {"C1, C2 and C8": "3 H at 1.09 to 1.10 Å and 1 C at 1.53 to 1.54 Å", "C3, C5 and C9": "1 H at 1.08 Å and 2 C at 1.38 to 1.40 Å (C–C–C 120 to 122°)", "C4": "4 C (1 at 1.52, 2 at 1.53 and 1 at 1.54 Å)", "C6, C7 and C11": "3 C at 1.39 to 1.52 Å", "C10": "1 O at 1.23 Å and 2 C at 1.48 Å", "H1, H2, H3, H4, H5, H6, H7, H8, H9, H10, H11 and H12": "1 C at 1.08 to 1.10 Å", "O": "1 C at 1.23 Å"}, "lowest_mixture_of_other_formulas": [{"formula": "CH4", "space_group": "I-43m", "share_of_atoms": 0.521, "formation_energy_eV_per_atom": -0.258, "structure_is_from": "the Materials Project"}, {"formula": "C", "share_of_atoms": 0.354}, {"formula": "H2O", "space_group": "R-3", "share_of_atoms": 0.125, "formation_energy_eV_per_atom": -1.067, "structure_is_from": "the Materials Project"}], "energy_above_that_mixture_meV_per_atom": 121}, "measured": ["Measured at 200 K: a = 6.111 Å, b = 8.100 Å, c = 9.988 Å, α = 107.22°, β = 104.06° and γ = 102.18° (Journal of Organic Chemistry, 2008; COD 4023313). The relaxed volume is 6.2% smaller. In the measured cell, the relaxed fractional coordinates put every atom but H within 0.09 Å of its measured place, and every H within 0.21 Å. A measured place of H is often rough, above all where it was found with X-rays, which hardly see H and put it too near the atom that it is bonded to.", "Measured: volume 9.09 Å³/atom (200 K, diffraction)."], "notes_on_the_results": {"notes": ["DFT reaches this structure both by itself and after a learned potential has taken the relaxation's first steps. No distortion of lower symmetry was looked for, except any that an order of spins or orbitals brings, so the crystal may be unstable against one.", "Its volume ends 6% smaller than in the measured structure from which it began. The calculation leaves out thermal and zero-point expansion.", "The strongest bonds, judged by their lengths, form separate C₂₂H₂₄O₂ groups, and the shortest contact between those is H–H at 2.31 Å. Between atoms other than H it is C–O at 3.35 Å.", "No moments survive from a start with parallel spins.", "The band gap is indirect, from the zone-boundary point k = (−0.5, 0.5, 0.5) to the zone-boundary point k = (0.5, 0, 0). The least direct gap lies at the zone-boundary point k = (−0.5, 0.5, 0.5). Here k is in the reciprocal axes of the conventional cell."]}, "run_times": {"relaxation_and_ground_state": ["The learned potential PET-MAD, first guess at the structure, which DFT may not use (48 atoms): 33 s on 4 vCPUs (AMD EPYC).", "r²SCAN+rVV10 single point, 2 runs (48 atoms, spin-polarised): 11 s (24 k-points) and 14 s (36 k-points) on 16 vCPUs (AMD EPYC).", "r²SCAN+rVV10 relaxation, 4 runs (48 atoms): from 10 s (36 k-points, 2 steps) to 22 s (24 k-points, 13 steps) on 16 vCPUs (AMD EPYC), summing to 67 s.", "r²SCAN+rVV10 single point with band energies, 3 runs (48 atoms, 36 k-points): from 8 s (bands at 15 k-points) to 19 s (bands at 117 k-points) on 16 vCPUs, summing to 38 s.", "Together these used 37 vCPU-minutes."]}}